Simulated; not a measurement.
{"formula": "LiTa3O8", "space_group": "Pmma", "property": "electric field gradients and quadrupole couplings", "method": {"name": "r²SCAN", "program": "dft", "known_error": "In our tests on 74 crystals, 83 quadrupole couplings of various elements lay typically 10% from the measured ones, and within 25% four times in five, though small ones can be far off."}, "notes": ["The gradients are for atoms at rest. Vzz is the tensor's principal value of largest size. A coupling is the size of eQVzz/h, for the isotope's tabulated quadrupole moment Q (Stone, IAEA, INDC(NDS)-0833, 2021). A site's number counts its element's sites in the structure's order.", "Spin–orbit coupling is left out, which can move the gradients at and beside Ta. In our tests it moved some heavy elements' by next to nothing, and Bi's in Bi₂Se₃ by over half.", "The remaining notes are on the crystal's structure and ground state.", "The gap in r²SCAN is typically 20 to 30% too narrow, by our tests."], "caution": "Some of these results are doubtful; see the notes after them.", "structure": {"cell": {"a": 16.938, "b": 3.885, "c": 8.964}, "sites": [["Li", "4i", 0.1359, 0, 0.1539], ["Ta", "2f", 0.25, 0.5, 0.0427], ["Ta", "2f", 0.25, 0.5, 0.6792], ["Ta", "4j", 0.0588, 0.5, 0.813], ["Ta", "4j", 0.1308, 0.5, 0.3971], ["O", "2b", 0, 0.5, 0], ["O", "2e", 0.25, 0, 0.0612], ["O", "2e", 0.25, 0, 0.6817], ["O", "2f", 0.25, 0.5, 0.4486], ["O", "4i", 0.0649, 0, 0.8271], ["O", "4i", 0.1343, 0, 0.373], ["O", "4j", 0.0227, 0.5, 0.3328], ["O", "4j", 0.1304, 0.5, 0.6128], ["O", "4j", 0.1605, 0.5, 0.1758], ["O", "4j", 0.1768, 0.5, 0.8676]], "relaxed_in": "r²SCAN", "starting_structure": "a calculated one from the Alexandria database"}, "values": {"sites": {"Li": {"Vzz_1e21_V_per_m2": 0.16, "asymmetry": 0.92, "Vzz_axis": "at 71° to its shortest bond (to O)", "isotope": "7Li", "quadrupole_coupling_size_MHz": 0.155, "highest_NQR_line_MHz": 0.088}, "Ta1": {"Vzz_1e21_V_per_m2": 5.91, "asymmetry": 0.59, "isotope": "181Ta", "quadrupole_coupling_size_MHz": 453, "highest_NQR_line_MHz": 93.5}, "Ta2": {"Vzz_1e21_V_per_m2": -36.2, "asymmetry": 0.14, "isotope": "181Ta", "quadrupole_coupling_size_MHz": 2774, "highest_NQR_line_MHz": 593}, "Ta3": {"Vzz_1e21_V_per_m2": -29.9, "asymmetry": 0.48, "isotope": "181Ta", "quadrupole_coupling_size_MHz": 2292, "highest_NQR_line_MHz": 479}, "Ta4": {"Vzz_1e21_V_per_m2": 27.1, "asymmetry": 0.04, "isotope": "181Ta", "quadrupole_coupling_size_MHz": 2075, "highest_NQR_line_MHz": 445}, "O1": {"Vzz_1e21_V_per_m2": -5.16, "asymmetry": 0.21, "isotope": "17O", "quadrupole_coupling_size_MHz": 3.19, "highest_NQR_line_MHz": 0.95}, "O2": {"Vzz_1e21_V_per_m2": -1.71, "asymmetry": 0.7, "isotope": "17O", "quadrupole_coupling_size_MHz": 1.06, "highest_NQR_line_MHz": 0.295}, "O3": {"Vzz_1e21_V_per_m2": 0.73, "asymmetry": 0.73, "isotope": "17O", "quadrupole_coupling_size_MHz": 0.449, "highest_NQR_line_MHz": 0.124}, "O4": {"Vzz_1e21_V_per_m2": -4.08, "asymmetry": 0.3, "isotope": "17O", "quadrupole_coupling_size_MHz": 2.52, "highest_NQR_line_MHz": 0.744}, "O5": {"Vzz_1e21_V_per_m2": 1.32, "asymmetry": 0.29, "isotope": "17O", "quadrupole_coupling_size_MHz": 0.816, "highest_NQR_line_MHz": 0.241}, "O6": {"Vzz_1e21_V_per_m2": 2.43, "asymmetry": 0.42, "isotope": "17O", "quadrupole_coupling_size_MHz": 1.5, "highest_NQR_line_MHz": 0.437}, "O7": {"Vzz_1e21_V_per_m2": 2.79, "asymmetry": 0.81, "isotope": "17O", "quadrupole_coupling_size_MHz": 1.72, "highest_NQR_line_MHz": 0.471}, "O8": {"Vzz_1e21_V_per_m2": -2.77, "asymmetry": 0.95, "isotope": "17O", "quadrupole_coupling_size_MHz": 1.71, "highest_NQR_line_MHz": 0.457}, "O9": {"Vzz_1e21_V_per_m2": 3.28, "asymmetry": 0.32, "isotope": "17O", "quadrupole_coupling_size_MHz": 2.03, "highest_NQR_line_MHz": 0.597}, "O10": {"Vzz_1e21_V_per_m2": -3.79, "asymmetry": 0.51, "isotope": "17O", "quadrupole_coupling_size_MHz": 2.35, "highest_NQR_line_MHz": 0.673}}}, "ground_state": {"method": "r²SCAN", "program": "dft", "energy_above_hull_meV_per_atom": 33, "magnetic_order": "none"}, "notes_on_the_results": {"notes": ["Where the asymmetry is near 1, Vzz's sign and axis say little.", "The remaining notes are on the crystal's structure and ground state.", "The crystal lies 33 meV per atom above another structure of this formula, one from the Materials Project in space group C2/c."]}, "run_times": {"this_property": ["r²SCAN single point with electric field gradients (48 atoms, 80 k-points): 20 s on 16 vCPUs (AMD EPYC)."]}}